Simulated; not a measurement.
{"formula": "KLiAgF6", "space_group": "C2", "property": "relaxed structure and formation energy", "method": {"name": "r²SCAN", "program": "dft", "known_error": "On oxides and halides in our tests, it missed measured formation enthalpies by 0.07 eV per atom and volumes by 1% on average. Its competing phases and elements may have used any of our builds. Put on one zero, their energies agreed within 0.13 meV per atom in nine of ten, but about one magnetic run in fifty ended in another state."}, "notes": ["A learned potential took the relaxation's first steps, and DFT finished it. No distortion of lower symmetry was looked for, except any that an order of spins or orbitals brings, so the crystal may be unstable against one.", "The hull is built from a list of measured and predicted phases of these elements, in the same method. Most of those were relaxed by a learned potential and then loosely by DFT, which in a few left the potential's cell as it was.", "In our tests the cohesive energies of 22 transition metals missed by 0.4 eV per atom on average, and a compound carries its elements' errors in proportion.", "A label such as F1 counts that element's sites, in the structure's order.", "The formation energy is relative to bcc K, bcc Li, fcc Ag and F₂ molecules.", "Our list of phases has no other structure of this formula, so none was compared.", "r²SCAN can choose the wrong magnetic order, or give one to a crystal that really has none."], "caution": "Some of these results are doubtful; see the notes after them.", "values": {"formation_energy_eV_per_atom": -1.98, "energy_above_hull_meV_per_atom": 37, "cohesive_energy_eV_per_atom": 3.15, "band_gap_eV": 0.72, "gap_is_direct": false, "least_direct_gap_eV": 0.76, "density_g_per_cm3": 3.19, "volume_Å3_per_atom": 15.51, "magnetic_order": "ferromagnetic", "kind_of_order_is_decided_in_this_method": false, "net_moment_μB_per_formula_unit": 1.0, "dimensions_of_bonding": 3, "is_polar": true, "nearest_neighbours_Å": {"Ag–F": 1.92, "Li–F": 1.93, "K–F": 2.61}, "neighbours": {"K": "6 F (2 at 2.61, 2 at 2.65 and 2 at 2.66 Å) [KF₆ octahedron, angles 78 to 103°]", "Li": "6 F (2 at 1.93 and 4 at 2.09 Å) [LiF₆ octahedron, angles 76 to 102°]", "Ag": "6 F (2 at 1.92, 2 at 1.93 and 2 at 2.10 Å) [AgF₆ octahedron, angles 82 to 94°]", "F1": "1 Ag at 1.92 Å, 1 Li at 2.09 Å and 1 K at 2.65 Å", "F2": "1 Ag at 1.93 Å, 1 Li at 2.09 Å and 1 K at 2.66 Å", "F3": "1 Li at 1.93 Å, 1 Ag at 2.10 Å and 1 K at 2.61 Å"}, "shortest_distances_of_other_pairs_Å": {"Li–Ag": 3.03}, "lowest_mixture_of_other_formulas": [{"formula": "KAgF6", "space_group": "R-3", "share_of_atoms": 0.444, "formation_energy_eV_per_atom": -1.508, "structure_is_from": "our own calculations"}, {"formula": "KAgF4", "space_group": "I4/mcm", "share_of_atoms": 0.333, "formation_energy_eV_per_atom": -1.927, "structure_is_from": "the Materials Project"}, {"formula": "LiF", "space_group": "Fm-3m", "share_of_atoms": 0.222, "formation_energy_eV_per_atom": -3.171, "structure_is_from": "the Materials Project"}], "energy_above_that_mixture_meV_per_atom": 37}, "structure": {"cell": {"a": 5.372, "b": 8.92, "c": 5.827, "beta": 91.2}, "sites": [["K", "2a", 0, 0, 0], ["Li", "2b", 0, 0.6796, 0.5], ["Ag", "2b", 0, 0.3361, 0.5], ["F", "4c", 0.137, 0.496, 0.6846], ["F", "4c", 0.1707, 0.1869, 0.6842], ["F", "4c", 0.1821, 0.8152, 0.7002]], "relaxed_in": "r²SCAN", "before_relaxation": {"source": "a calculated one from the Alexandria database", "space_group": "C2", "cell": {"a": 5.524, "b": 9.171, "c": 5.817, "beta": 90.95}, "sites": [["K", "2a", 0, 0, 0], ["Li", "2b", 0, 0.6798, 0.5], ["Ag", "2b", 0, 0.3374, 0.5], ["F", "4c", 0.1326, 0.4974, 0.689], ["F", "4c", 0.171, 0.1896, 0.6885], ["F", "4c", 0.1819, 0.8135, 0.7052]]}}, "notes_on_the_results": {"notes": ["Another state ties with parallel spins, which are shown by convention.", "The lowest orders that were compared lie within 1 meV per magnetic atom of each other, so in this method the crystal would order only below about 10 K, if at all, unless other pairs of spins couple more strongly.", "Through its 6 F, Li shares edges with 3 Ag. Through its 6 F, Ag shares edges with 3 Li. That count leaves out K.", "The magnetic order is undecided, since the lowest states are too close to rank with confidence.", "The gap depends on the order: in r²SCAN and on the same k-points, another state, with opposed spins and no net moment, has a gap that is 0.06 eV wider.", "The band gap is indirect, from Γ to the zone-boundary point k = (0, 1, 0.5). Both edges of the gap belong to the majority spin. The least direct gap within one spin lies at a point near k = (0, 0.66, 0.5). Here k is in the reciprocal axes of the conventional cell.", "Without a U, the gap in r²SCAN of a compound with moments on an open d shell can be several times too narrow."]}, "run_times": {"relaxation_and_ground_state": ["The learned potential PET-MAD, first guess at the structure, which DFT may not use (9 atoms): 18 s on 4 vCPUs (AMD EPYC).", "r²SCAN single point, 5 runs (9 atoms): from 10 s (144 k-points, light settings) to 20 s (180 k-points, spin-polarised, light settings) on 4 vCPUs (Intel Xeon), summing to 83 s.", "r²SCAN single point, 6 runs (spin-polarised): from 5 s to 20 s (both of those: 18 atoms, 72 k-points, light settings) on 16 vCPUs, summing to 82 s.", "r²SCAN relaxation, 3 runs (spin-polarised): from 6 s (9 atoms, 300 k-points, 2 steps) to 26 s (9 atoms, 144 k-points, 10 steps) on 16 vCPUs, summing to 48 s.", "r²SCAN single point with band energies, 2 runs (9 atoms, 300 k-points, spin-polarised): 16 s (bands at 20 k-points) and 31 s (bands at 246 k-points) on 16 vCPUs (Intel Xeon).", "Together these used 54 vCPU-minutes."]}}